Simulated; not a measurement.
{"formula": "Ba4AsCl5", "space_group": "Immm", "property": "effective masses", "method": {"name": "r²SCAN+rVV10 without spin–orbit coupling or phonons, as the bare bands' conductivity masses, averaged over each edge's carriers at 300 K", "program": "The DFT code and BoltzTraP2 26.3.1", "known_error": "We have no test on bands as narrow as its holes', whose masses depend strongly on the functional, and whose real carriers often hop as small polarons, while in our tests the electrons' masses of 12 semiconductors were 8% off HSE06's."}, "notes": ["A carrier's mass is the harmonic mean over directions.", "The distance to the next band is the least at one k-point, among the states within 0.1 eV of the edge.", "Values are capped at 50 mₑ. A heavier mass is only rough, and the interpolation's noise can make it far too light.", "Coordinates of k are in the reciprocal axes of the conventional cell.", "The remaining notes are on the crystal's structure and ground state.", "The gap of a halide in r²SCAN+rVV10 is typically 25 to 35% too narrow, by our tests."], "caution": "Some of these results are doubtful; see the notes after them.", "values": {"electron_mass_mₑ": 0.54, "electron_masses_by_direction_mₑ": {"along a": 0.33, "along b": 0.39, "along c": 48}, "electron_density_of_states_mass_mₑ": 1.1, "effective_density_of_conduction_states_at_300_K_per_cm3": 2.9e+19, "conduction_bottom_at": "Γ", "distance_to_the_next_conduction_band_eV": 0.69, "hole_mass_mₑ": 3.7, "hole_masses_by_direction_mₑ": {"along a": 1.4, "along b": 13, "along c": "over 50"}, "hole_density_of_states_mass_mₑ": 7.0, "effective_density_of_valence_states_at_300_K_per_cm3": 4.6e+20, "valence_top_at": "zone-boundary point k = (0.5, 0, 0.5)", "distance_to_the_next_valence_band_eV": 0.1}, "structure": {"cell": {"a": 4.787, "b": 8.544, "c": 17.519}, "sites": [["Ba", "4g", 0, 0.2479, 0], ["Ba", "4i", 0, 0, 0.3108], ["As", "2c", 0.5, 0.5, 0], ["Cl", "2b", 0, 0.5, 0.5], ["Cl", "8l", 0, 0.2606, 0.1756]], "relaxed_in": "r²SCAN+rVV10", "starting_structure": "a calculated one from the Alexandria database"}, "ground_state": {"method": "r²SCAN+rVV10", "program": "dft", "energy_above_hull_meV_per_atom": 50, "magnetic_order": "none"}, "notes_on_the_results": {"notes": ["Holes, whose edge lies at the zone-boundary point k = (0.5, 0, 0.5): 1.38 mₑ along a, 12.8 along b and 210 along c, with a harmonic mean of 3.71. Their density-of-states mass, with all bands and valleys, is 6.96 mₑ. At the edge's own wavevector, the next band lies 0.41 eV lower. Among the states within 0.1 eV of the edge, that vertical distance falls to about 0.10 eV.", "HSE06 puts the valence top at Γ, so the holes' masses may differ from these."]}, "run_times": {"this_property": ["r²SCAN+rVV10 single point with band energies (10 atoms, 24 k-points, bands at 30 k-points): 23 s on 4 vCPUs (Intel Xeon).", "r²SCAN+rVV10 single point with band energies, 5 runs (10 atoms, 24 k-points): from 11 s (bands at 222 k-points) to 35 s (bands at 320 k-points) on 16 vCPUs (Intel Xeon), summing to 94 s.", "BoltzTraP2, band interpolation and Boltzmann transport (10 atoms, 4 bands, 656 irreducible k-points): 20 s on 4 vCPUs (AMD EPYC).", "Together these used 28 vCPU-minutes."]}}